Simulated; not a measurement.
{"formula": "Mg4VO5", "space_group": "I4/m", "property": "surface energy and band edges", "of": {"face": "(1 1 0)", "termination": "MgO, with MgO at 0.97 Å and VO at 1.92 Å beneath it as cut"}, "method": {"name": "r²SCAN+U (U = 1 eV on V) on a slab, with HSE06 for the band edges that are marked so", "program": "dft", "known_error": "Magnets with a gap are untested, and on ten faces of other crystals ionisation energies were on average 0.8 eV too low in r²SCAN and 0.4 eV off in HSE06, and up to 1.7 and 1.1 too low. No slab in those tests had a U."}, "notes": ["The slab was started in the crystal's magnetic order, and no other was tried at the face.", "The band edges are the crystal's own, and leave out the face's states in the gap.", "The moments are sizes, for each element's outermost atoms, however deep those lie. Each is within a sphere whose radius is about 0.4 of its atom's shortest bond, so a change in that bond at the face changes the value by that alone.", "The cut breaks 29.9 Mg–O (2.08 to 2.12 Å) bonds per nm², for the two new faces together.", "With a U, the d or f electrons at a face may have several states, and no other was sought.", "The slab is bare and stoichiometric. A learned potential (PET-OMat) chose its cut and starting positions, from which r²SCAN+U relaxed it, with its middle held. A reconstruction may have been missed.", "The remaining notes are on the crystal's structure and ground state.", "A non-collinear magnetic order, of which none was calculated, may be lower.", "In our tests on oxides, the gap in r²SCAN with a U missed measured ones by 0.5 eV on average, and was about as often too wide as too narrow.", "r²SCAN+U can choose the wrong magnetic order, or give one to a crystal that really has none."], "caution": "The crystal's structure or ground state is in some doubt; see the notes after the results.", "values": {"surface_energy_J_per_m2": 1.85, "ionisation_energy_eV": 2.79, "electron_affinity_eV": 0.24, "ionisation_energy_hse06_eV": 3.23, "electron_affinity_hse06_eV": -0.02, "gap_at_face_eV": 0.72, "filled_surface_states_above_valence_top_eV": 0.3, "empty_surface_states_below_conduction_bottom_eV": 1.53, "tensile_surface_stress_averaged_over_directions_N_per_m": 1.4, "outer_atoms_move_out_from_slab_middle_A": {"Mg": -0.08, "O": -0.01}, "moment_within_spheres_of_topmost_atoms_μB": {"V": 2.18}, "their_moment_within_spheres_in_the_crystal_μB": {"V": 2.2}}, "structure": {"cell": {"a": 6.692, "c": 4.237}, "sites": [["Mg", "8h", 0.1995, 0.3988, 0], ["V", "2a", 0, 0, 0], ["O", "2b", 0, 0, 0.5], ["O", "8h", 0.1035, 0.6944, 0]], "relaxed_in": "r²SCAN+U (U = 1 eV on V)", "starting_structure": "a calculated one from the Alexandria database", "slab": {"atoms": 200, "thickness_A": 23.7, "surface_cell": {"a": 8.47, "b": 9.46, "gamma": 90.0}}}, "ground_state": {"method": "r²SCAN+U", "program": "dft", "energy_above_hull_meV_per_atom": 12, "magnetic_order": "antiferromagnetic"}, "notes_on_the_results": {"notes": ["Another cut of this face gives 1.95 J/m².", "The remaining notes are on the crystal's structure and ground state.", "The lowest calculated mixture of competing phases rests on the fitted energy of V, with which that metal's compounds are usually off by 0.1 eV for each of its atoms, and seldom by over 0.3. Alloys and other metal-rich compounds of V are left out in r²SCAN+U, and one of them might lower the mixture."]}, "run_times": {"this_property": ["The learned potential PET-OMat, first guess at the structure, which DFT may not use (40 atoms): 17 s on 4 vCPUs (Intel Xeon).", "The learned potential PET-OMat, screening and relaxations of candidate slabs, 5 runs: from 11 s (at most 96 atoms) to 4.3 min (at most 200 atoms, 8 faces) on 16 vCPUs, summing to 9.7 min.", "r²SCAN+U relaxation in a fixed cell, 7 runs (spin-polarised, cell with vacuum): from 67 s (120 atoms, 4 k-points, 6 steps) to 8.2 min (320 atoms, 2 k-points, 4 steps) on 16 vCPUs (AMD EPYC), summing to 24 min.", "r²SCAN+U relaxation in a fixed cell (200 atoms, 2 k-points, spin-polarised, cell with vacuum, 5 steps): 6 s on one H100 GPU.", "r²SCAN+U single point, 12 runs (spin-polarised): from 7 s (40 atoms, 36 k-points) to 4.4 min (320 atoms, 3 k-points, cell with vacuum) on 16 vCPUs (AMD EPYC), summing to 23 min.", "r²SCAN+U single point (40 atoms, 54 k-points, spin-polarised): 23 s on 4 vCPUs (Intel Xeon 6975P-C).", "r²SCAN+U single point (200 atoms, 3 k-points, spin-polarised, cell with vacuum): 5 s on one H100 GPU.", "r²SCAN+U single point with band energies, 5 runs (spin-polarised): from 9 s (40 atoms, 3×3×3 k-mesh, bands at 1 k-point) to 14 min (320 atoms, 3 k-points, bands at 10 k-points, cell with vacuum) on 16 vCPUs (AMD EPYC), summing to 36 min.", "HSE06 single point (40 atoms, 3×3×3 k-mesh, spin-polarised): 43 s on 16 vCPUs (AMD EPYC).", "HSE06 single point, 2 runs (120 atoms, 4 k-points, spin-polarised, cell with vacuum): 9.9 to 10 min each on 16 vCPUs (AMD EPYC).", "HSE06 single point, with its SCF unconverged (120 atoms, 4 k-points, spin-polarised, cell with vacuum): 29 min on 32 vCPUs (AMD EPYC).", "HSE06 single point, unfinished (120 atoms, 4 k-points, spin-polarised, cell with vacuum): 20 h on 32 vCPUs (AMD EPYC).", "Together these used 686 vCPU-hours and 11 s of an H100.", "These runs were for 4 cuts of its faces together."]}}